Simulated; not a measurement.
{"formula": "NaTlO2", "space_group": "R-3m", "property": "Bader charges", "method": {"name": "r²SCAN, with Bader's analysis of the density", "program": "our DFT code", "known_error": "In our tests on over 100 crystals, our DFT code's and VASP's mean charges of an element differed by 0.01 e in the median, and by about 0.3 e at most, in perchlorates, where our DFT code's match a calculation with all the electrons."}, "notes": ["A Bader charge is not an oxidation state: in a salt it's usually smaller, and in an alloy it also counts how the atoms share the space.", "Our own script averages the atoms' charges, and gives any maximum of the density on a bond between two like atoms of a non-metal or metalloid to those atoms.", "The values leave out spin–orbit coupling."], "values": {"mean_charges_e": {"Na": 0.87, "Tl": 1.51, "O": -1.19}, "mean_basin_volumes_Å3": {"Na": 8.2, "Tl": 15.8, "O": 14.9}}, "structure": {"cell": {"a": 3.366, "c": 16.42}, "sites": [["Na", "3a", 0, 0, 0], ["Tl", "3b", 0, 0, 0.5], ["O", "6c", 0, 0, 0.242]], "relaxed_in": "r²SCAN", "starting_structure": "a calculated one from the Materials Project"}, "ground_state": {"method": "r²SCAN", "program": "our DFT code", "energy_above_hull_meV_per_atom": 0, "magnetic_order": "none"}, "notes_on_the_results": {"notes": ["The remaining notes are on the crystal's structure and ground state.", "At its size, the gap in r²SCAN is typically 20 to 40% too narrow, by our tests, and can be under half the real one."]}, "run_times": {"this_property": ["Our DFT code, r²SCAN single point with Bader charges (4 atoms, 864 k-points): 4 s on 4 vCPUs (AMD EPYC)."]}}